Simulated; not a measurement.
{"property": "formation energy and charge levels of a defect in a 2D semiconductor or insulator", "host": "monolayer SnS₂ (1T)", "formula": "SnS2", "defect": "the atoms of OH on a site of S", "symbol": "OH_S", "series": ["Groups on a site of S, in monolayer SnS₂, with what is put in changing", "Monolayers with OH on the site of an anion, with the host changing"], "method": "Plane-wave PAW DFT in our DFT code, on a free-standing monolayer that repeats only in its plane, with no symmetry and no vibrations. r²SCAN+rVV10 made 88 rough relaxations in a cell of 36 sites at one k-point, from different sites, remade bonds, random moves and net spins, and from the lowest neutral shapes among 120 relaxations in the learned potential PET-MAD and in another. r²SCAN+rVV10 relaxed the lowest few at each charge in the main cell of 108 sites at Γ, and HSE06, which has no dispersion here, relaxed the lowest few of those, and each charge's shape at the next. r²SCAN+rVV10 also tried HSE06's lowest. rev-vdW-DF2 relaxed only r²SCAN+rVV10's lowest, or failing that HSE06's. Each of these three functionals has its own lattice, which is held. Forces were brought under 0.025 eV/Å. The charges from −2 to +2 were tried. The screened hybrid is a single point on HSE06's structure. It is r²SCAN with a share of exact exchange that follows the sheet's calculated screening, from 13% at short range to 100% at long range. Spin–orbit coupling is only in the values that name it, which are single points with any moment along the normal. Each listed charge's lowest state in the main cell was tested by our DFT code's search for lower electronic states. A charged cell is corrected to a lone defect by our own form of the dielectric-slab correction (after Komsa and others, Phys. Rev. X 4, 031044), with r²SCAN+rVV10's static polarisabilities and the far atoms' potentials.", "lab_check_and_known_error": "This kind missed its lab check for levels, sites and ionisation energies, and passed it for the type of doping. The levels were measured by tunnelling in Mo and W dichalcogenides on substrates, while these sheets are free, and are themselves uncertain by 0.1 to 0.35 eV. With spin–orbit shifts added, HSE06's one-electron levels missed 21 measured depths by 0.30 eV on average (14% of the gap, against a mark of 10%), mostly by being shallower, and ordered 87% of clearly different pairs rightly. Its charge transition levels missed 12 by 0.29 eV (15%), the screened hybrid's by 0.27 (14%), and both ordered only 55% rightly. HSE06 had the measured type of doping in 24 of 26 cases, and the site, shape or spin in 10 of 14, some of them measured on thicker crystals, and two hosts' ionisation energies missed by 3% on average. Before doubtful measurements were set aside those were 25 of 29, 10 of 15 and, for three hosts, 6%. No formation energy was checked against a measurement. In r²SCAN+rVV10, and mostly in Mo and W dichalcogenides, a cell about twice as large moved formation energies and levels by 0.02 eV on average (under 1% of the mean energy or gap), though a shallow carrier's can move by 0.2. In that functional VASP repeated 49 formation energies to 0.02 eV on average (0.7% of their mean size), and 99 levels to under 0.01 eV (0.3% of the gap). In 59 cases from across this kind, a search with three times the starts found an HSE06 state that was over 0.1 eV lower (4% of a typical gap) at 10 of 195 charges, by up to 0.85 eV, though at none in a Mo or W dichalcogenide.", "definitions": "A defect counts as named while its guests stay near their sites and no other atom leaves its own by most of a bond. Other defects of the same atoms, such as swaps, weren't searched in full. Charge transition levels are thermodynamic, between the lowest shapes and spins found at each charge, and include the weakly screened energy of charging a sheet in vacuum. Of the band gaps, only the screened hybrid's and G₀W₀'s have that energy too, so a level just beyond another method's edge (a negative depth) can be inside a free sheet's gap. The screened hybrid's depths can be a few tenths of an eV too large, as its gap is mostly wider than G₀W₀'s and lacks spin–orbit coupling. A substrate or a dielectric would narrow the gap, and make donors and acceptors shallower. A carrier spreads over the cell if its mean weight on the outer half of the atoms is over 60% of that on all. A charge that is only such a carrier isn't counted, and a method that doesn't hold a charge has no value for its levels. A defect that is positive at mid-gap acts as a donor, and one that is negative as an acceptor, while a neutral one may still be a deep trap. There two charges are given where a level lies within 0.1 eV, and a neutral defect's spread carrier counts as given up. The screening length is 2π times the in-plane polarisability. One-electron levels are Kohn–Sham eigenvalues above that method's valence band, aligned by the far atoms with no charge correction. They're among the ten bands on either side of the last filled one, less those that spread over the cell. Without spin or spin–orbit coupling each holds two electrons. HSE06's solid reservoirs have r²SCAN+rVV10's cells, which are scaled to its own minimum unless they hold layers, chains or molecules. In a limit that is rich in one of the host's elements, the monolayer sets the other's, and no further compound is considered. A method in which the monolayer is unstable against its elements has no such limits. Heights count from the bent sheet, and nearest atoms are in Å from the defect's middle, with z along the normal. Moments are Hirshfeld's. A small v is a vacancy.", "notes": ["At the charge +2, r²SCAN+rVV10 didn't hold a further hole at the defect.", "At the charge -2, r²SCAN+rVV10 didn't hold a further electron at the defect."], "host_values": {"lattice_constants_Å": {"HSE06": [3.66], "r²SCAN+rVV10": [3.655], "rev-vdW-DF2": [3.683]}, "bonds_in_HSE06_Å": {"Sn–S": [2.56]}, "band_gap_eV": {"HSE06": 2.52, "screened hybrid": 3.58, "r²SCAN+rVV10": 1.95, "rev-vdW-DF2": 1.48, "r²SCAN+rVV10 with spin–orbit coupling": 1.96, "G₀W₀ from r²SCAN, on HSE06's structure": 3.38}, "valence_band_from_the_vacuum_eV": {"HSE06": -7.44, "screened hybrid": -8.03, "r²SCAN+rVV10": -7.11, "rev-vdW-DF2": -6.95, "r²SCAN+rVV10 with spin–orbit coupling": -7.11}, "static_screening_length_in_r²SCAN+rVV10_Å": 46.2, "carriers_trapped_by_the_perfect_sheet": {"about": "In the same cells and methods, the sheet with no defect was searched for a pair of holes or of electrons that traps itself, from joined atoms and broken bonds, and in HSE06 for a single carrier, from a few distortions. A positive depth means that they are lower trapped than in the band, and a negative one that the state is metastable. No barrier to trapping was calculated, and none of this was checked against a measurement.", "states": [{"carriers": "two holes", "structure_in_HSE06": "Of the host's atoms, these have drawn together: S–S from 3.66 to 2.11 Å. Of the host's atoms, these have drawn apart: S–Sn from 2.56 to 3.73 Å and S–Sn from 2.56 to 3.74 Å. The sheet bends by 0.2 Å across the cell.", "transition": "(+2/0)", "above_the_valence_band_eV": {"HSE06": 0.08, "screened hybrid": 0.51, "r²SCAN+rVV10": -0.37}}]}, "formation_energy_eV_per_formula_unit": {"HSE06": -1.36, "r²SCAN+rVV10": -1.38, "rev-vdW-DF2": -1.11}}, "formation_energy_when_neutral_eV": {"caution": "Some of these results are doubtful; see the notes after them.", "from O₂ gas, H₂ gas and α-S": {"HSE06": -1.27, "r²SCAN+rVV10": -1.6, "rev-vdW-DF2": -1.81}, "on the two limits": "They are lower bounds, since a guest's own compounds with the host's elements may form first, which can raise them by several eV.", "Sn-rich, with O from O₂ gas and H from H₂ gas": {"HSE06": -1.95, "r²SCAN+rVV10": -2.29, "rev-vdW-DF2": -2.36}, "S-rich, with O from O₂ gas and H from H₂ gas": {"HSE06": -1.27, "r²SCAN+rVV10": -1.6, "rev-vdW-DF2": -1.81}, "notes_on_the_results": {"caution": ["A carrier spreads over the cell, so this value depends on the cell's size. In r²SCAN+rVV10 it moves by +0.18 eV from Γ to the zone's boundary."]}}, "charge_with_the_Fermi_level_at_mid_gap": {"HSE06": "+1", "screened hybrid": "+1", "r²SCAN+rVV10": "+1", "rev-vdW-DF2": "+1"}, "charges_stable_within_the_gap": {"HSE06": [1, 0], "screened hybrid": [1, 0, -1]}, "charge_transition_levels": [{"transition": "(+1/0)", "caution": "Some of these results are doubtful; see the notes after them.", "from_the_vacuum_eV": {"HSE06": -5.35, "screened hybrid": -5.34, "r²SCAN+rVV10": -5.56, "rev-vdW-DF2": -5.84, "r²SCAN+rVV10 with spin–orbit coupling": -5.55}, "above_the_valence_band_eV": {"HSE06": 2.09, "screened hybrid": 2.68, "r²SCAN+rVV10": 1.56, "rev-vdW-DF2": 1.1, "r²SCAN+rVV10 with spin–orbit coupling": 1.56}, "below_the_conduction_band_eV": {"HSE06": 0.43, "screened hybrid": 0.9, "r²SCAN+rVV10": 0.4, "rev-vdW-DF2": 0.38, "r²SCAN+rVV10 with spin–orbit coupling": 0.4}, "notes_on_the_results": {"caution": ["A carrier spreads over the cell, so this is a shallow, band-like level whose depth is mostly set by the cell's size, above all in the screened hybrid. In r²SCAN+rVV10 it moves by +0.17 eV from Γ to the zone's boundary."]}}, {"transition": "(0/-1)", "caution": "Some of these results are doubtful; see the notes after them.", "from_the_vacuum_eV": {"HSE06": -4.89, "screened hybrid": -4.96}, "above_the_valence_band_eV": {"HSE06": 2.56, "screened hybrid": 3.06}, "below_the_conduction_band_eV": {"HSE06": -0.03, "screened hybrid": 0.52}, "notes_on_the_results": {"caution": ["A carrier spreads over the cell at one of the two charges, so this value depends on the cell's size."]}}], "agreement_of_the_methods": "HSE06, r²SCAN+rVV10 and rev-vdW-DF2 agree on the sign of the formation energy from the elements, and span 0.54 eV, or 30% of the largest. HSE06, screened hybrid, r²SCAN+rVV10 and rev-vdW-DF2 agree on its charge at mid-gap. From the vacuum, the 4 functionals' (+1/0) levels span 0.50 eV, or 20% of HSE06's gap. From the vacuum, the 2 functionals' (0/-1) levels span 0.07 eV, or 3% of HSE06's gap.", "states": [{"charge": 1, "method": "HSE06", "net_spin_μB": 0, "structure": "One O lies 0.55 Å inwards from a site of S, with 1 H at 0.97 Å and 3 Sn at 2.38 Å. One H lies 0.42 Å outwards from a site of S, with 1 O at 0.97 Å.", "Bader_charges_e": ["O -1.28", "H +0.60"], "one_electron_levels_in_the_gap_eV": {"HSE06": [], "r²SCAN+rVV10 with spin–orbit coupling": []}, "charge_correction_eV": 0.62, "nearest_atoms": ["O 0.00 0.00 0.78", "H 0.00 0.00 1.74", "Sn 0.00 -2.15 -0.23", "Sn 1.86 1.08 -0.24", "Sn -1.87 1.08 -0.24", "S 1.82 -1.05 -1.59", "S -1.83 -1.05 -1.59", "S 0.00 2.11 -1.59", "S -1.79 3.07 1.33", "S 1.78 3.07 1.33", "S -3.56 0.02 1.33", "S -1.77 -3.08 1.33", "S 1.76 -3.08 1.33", "S 3.55 0.02 1.33"]}, {"charge": 0, "method": "HSE06", "net_spin_μB": 1, "structure": "One O lies 0.55 Å inwards from a site of S, with 1 H at 0.96 Å and 3 Sn at 2.37 (×2) and 2.39 Å. One H lies 0.42 Å outwards from a site of S, with 1 O at 0.96 Å.", "Bader_charges_e": ["O -1.28", "H +0.60"], "electrons_spread_over_the_cell": 1, "one_electron_levels_in_the_gap_eV": {"HSE06": [], "r²SCAN+rVV10 with spin–orbit coupling": []}, "nearest_atoms": ["O 0.00 0.00 0.78", "H 0.00 0.00 1.75", "Sn -0.01 -2.14 -0.23", "Sn 1.85 1.08 -0.23", "Sn -1.88 1.09 -0.23", "S 1.81 -1.03 -1.60", "S -1.82 -1.03 -1.59", "S -0.01 2.10 -1.59", "S 1.79 3.07 1.35", "S -1.81 3.07 1.35", "S -3.56 0.04 1.34", "S 3.55 0.04 1.35", "S -1.76 -3.08 1.34", "S 1.75 -3.08 1.34"], "next_states_found": [{"higher_by_eV": {"HSE06": 0.04}, "net_spin_μB": 1, "structure": "One O lies 0.50 Å inwards and 0.34 Å sideways from a site of S, with 1 H at 0.96 Å and 2 Sn at 2.25 Å. From it, that site's other neighbours are 1 Sn at 2.75 Å. One H lies 0.46 Å outwards and 0.43 Å sideways from a site of S, with 1 O at 0.96 Å."}]}, {"charge": -1, "method": "HSE06", "net_spin_μB": 0, "structure": "One O lies 0.47 Å inwards and 0.61 Å sideways from a site of S, with 1 H at 0.96 Å and 2 Sn at 2.21 Å. From it, that site's other neighbours are 1 Sn at 2.78 Å. One H lies 0.47 Å outwards and 0.86 Å sideways from a site of S, with 1 O at 0.96 Å. The sheet bends by 0.3 Å across the cell.", "Bader_charges_e": ["O -1.28", "H +0.60"], "one_electron_levels_in_the_gap_eV": {"HSE06": ["0.19: filled, 93% on S, 7% on Sn", "1.56: filled, 63% on S, 33% on Sn"]}, "charge_correction_eV": 0.58, "nearest_atoms": ["O 0.00 -0.12 0.96", "H 0.00 0.12 1.89", "Sn 1.84 0.36 -0.18", "Sn -1.84 0.36 -0.18", "Sn 0.00 -2.86 0.45", "S -1.81 2.45 1.30", "S 1.81 2.45 1.30", "S 0.00 1.41 -1.64", "S 1.87 -1.79 -1.38", "S -1.87 -1.79 -1.38", "S 3.58 -0.65 1.46", "S -3.58 -0.65 1.46", "Sn 0.00 3.50 -0.18"]}], "lowest_neutral_shapes_of_the_search": [{"method": "r²SCAN+rVV10, roughly, in the small cell", "above_the_lowest_eV": 0.0, "net_spin_μB": 1, "structure": "One O lies 0.51 Å inwards and 0.39 Å sideways from a site of S, with 1 H at 0.97 Å and 2 Sn at 2.24 Å. From it, that site's other neighbours are 1 Sn at 2.73 Å. One H lies 0.45 Å outwards and 0.51 Å sideways from a site of S, with 1 O at 0.97 Å."}, {"method": "r²SCAN+rVV10, roughly, in the small cell", "above_the_lowest_eV": 0.1, "net_spin_μB": 1, "structure": "One O lies 0.55 Å inwards from a site of S, with 1 H at 0.97 Å and 3 Sn at 2.35 (×2) and 2.41 Å. One H lies 0.42 Å outwards from a site of S, with 1 O at 0.97 Å."}, {"method": "r²SCAN+rVV10, roughly, in the small cell", "above_the_lowest_eV": 0.77, "net_spin_μB": 1, "structure": "One O lies 0.73 Å inwards and 0.05 Å sideways from a site of S, with 3 Sn at 2.16 (×2) and 2.17 Å. One H lies 0.84 Å beyond the sheet's outer plane of atoms, leaning from its nearest atom, with 1 S at 1.36 Å. Of the host's atoms, these have drawn apart: S–Sn from 2.57 to 3.04 Å."}], "run_times": ["r²SCAN+rVV10 single point in our DFT code (36 atoms): 12 s on 4 vCPUs (AMD EPYC).", "r²SCAN+rVV10 rough relaxations of the search, up to eight in turn, in our DFT code, 18 runs (37 atoms): 68 to 1,310 s each on 4 vCPUs (AMD EPYC, Intel Xeon).", "relaxations with a learned potential, and not DFT (37 atoms): 14 s on one shared H100.", "relaxations with the learned potential PET-MAD, and not DFT (37 atoms): 120 s on 16 vCPUs (AMD EPYC).", "r²SCAN+rVV10 single point in our DFT code, 4 runs (108 to 109 atoms): 35 to 97 s each on 16 vCPUs (AMD EPYC, Intel Xeon).", "r²SCAN+rVV10 relaxation in our DFT code, 9 runs (109 atoms): 84 to 589 s each on 16 vCPUs (AMD EPYC, Intel Xeon).", "HSE06 single point in our DFT code (108 atoms): 15 s on one H200.", "HSE06 relaxation in our DFT code, 3 runs (109 atoms): 17 to 26 s each on one H200.", "HSE06 relaxation in our DFT code, 2 runs (109 atoms): 20 to 33 s each on one H100.", "HSE06 search for a lower electronic state in our DFT code, 2 runs (109 atoms): 35 to 48 s each on one H200.", "r²SCAN+rVV10 search for a lower electronic state in our DFT code, 2 runs (109 atoms): 132 to 161 s each on 16 vCPUs (AMD EPYC).", "screened hybrid single point in our DFT code (108 atoms): 28 s on one H200.", "screened hybrid single point with a search for a lower electronic state in our DFT code, 2 runs (109 atoms): 41 to 105 s each on one H200.", "rev-vdW-DF2 single point in our DFT code (108 atoms): 37 s on 16 vCPUs (AMD EPYC).", "rev-vdW-DF2 relaxation with a search for a lower electronic state in our DFT code, 3 runs (109 atoms): 131 to 324 s each on 16 vCPUs (AMD EPYC, Intel Xeon).", "r²SCAN+rVV10 spin–orbit single point in our DFT code (108 atoms): 14 s on one H200.", "r²SCAN+rVV10 spin–orbit single point with a search for a lower electronic state in our DFT code, 2 runs (109 atoms): 12 to 30 s each on one H200.", "HSE06 search for a lower electronic state in our DFT code (109 atoms): 1,113 s on 16 vCPUs (AMD EPYC).", "HSE06 search for a lower electronic state in our DFT code (109 atoms): 54 s on one H100.", "screened hybrid single point with a search for a lower electronic state in our DFT code (109 atoms): 50 s on one H100."]}